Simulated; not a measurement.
{"formula": "GeNb2O6", "space_group": "C2/c", "property": "lattice thermal conductivity", "of": {"temperature_K": 300}, "method": {"name": "harmonic phonons by finite displacements in r²SCAN", "program": "Our DFT code for the forces and phonopy 4.13 for the interpolation, with our own scripts for the force constants and sums", "known_error": "In our tests of r²SCAN, 11 of 136 crystals with a measured structure had an imaginary mode, and in 7 crystals whose lowest mode was at 20i to 73i cm⁻¹, VASP's lay within 9 cm⁻¹ of it."}, "notes": ["The remaining notes are on the crystal's structure and ground state.", "The gap in r²SCAN is typically 20 to 30% too narrow, by our tests."], "caution": "Some of these results are doubtful; see the notes after them.", "values": {"conductivity_W_per_m_K": null}, "structure": {"cell": {"a": 16.8, "b": 4.887, "c": 5.552, "beta": 90.51}, "sites": [["Ge", "4e", 0, 0.1832, 0.25], ["Nb", "8f", 0.1682, 0.2432, 0.6785], ["O", "8f", 0.0685, 0.0801, 0.6006], ["O", "8f", 0.142, 0.4567, 0.9356], ["O", "8f", 0.2183, 0.0633, 0.3496]], "relaxed_in": "r²SCAN", "starting_structure": "a calculated one from the Open Quantum Materials Database"}, "ground_state": {"method": "r²SCAN", "program": "our DFT code", "energy_above_hull_meV_per_atom": 23, "magnetic_order": "none"}, "notes_on_the_results": {"notes": ["No conductivity was calculated, since the Boltzmann equation needs every phonon to be real.", "There are imaginary modes at 6 of the 6 wavevectors that were calculated. The lowest calculated mode is 116i cm⁻¹ at Γ. It has 58% of its kinetic energy on Ge and 41% on O. So the crystal would distort at 0 K, unless zero-point motion prevents it. Heat can make such a structure stable, which harmonic phonons can't show.", "The remaining notes are on the crystal's structure and ground state.", "Another structure of this formula, one built by analogy with a form of SnNb₂O₆, in space group Cc, lies 6 meV per atom below the crystal."]}, "run_times": {"this_property": ["Our DFT code, r²SCAN single point (18 atoms, 120 k-points): 28 s on 4 vCPUs (AMD EPYC).", "Our DFT code, r²SCAN single point, 127 runs: from 12 s (18 atoms, 120 k-points) to 50 s (36 atoms, 60 k-points) on 16 vCPUs (AMD EPYC), summing to 65 min.", "Our DFT code, r²SCAN DFPT permittivity and Born charges with their ground state (18 atoms, 72 k-points, further k-points of its own for the field's response): 15 s on 16 vCPUs (AMD EPYC).", "phonopy, phonon spectrum and thermal properties from given force constants (18 atoms): 23 s on 4 vCPUs (Intel Xeon).", "phonopy, phonon density of states from given force constants (18 atoms): 11 s on 4 vCPUs (Intel Xeon).", "Together these used 17 vCPU-hours."]}}